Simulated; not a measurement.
{"formula": "LaAlO3", "space_group": "R-3c", "property": "a dopant's or impurity's charge states, levels and formation energy", "of": {"defect": "Gd on Al's site"}, "series": ["Guests on Al's site in LaAlO3 (R-3c)", "Gd on Al's site in different crystals"], "results": {"r²SCAN": {"method": {"name": "r²SCAN supercell at one k-point, searched from several starting structures in PBEsol, corrected for its size, and set against HSE06's band edges, with the 4f electrons of Gd held in the core, as many as Gd³⁺ has", "program": "VASP 6.6.1 for the supercells and the alignment of the band edges, and our DFT code for the host's permittivities, gap in HSE06 and competing phases, with our own scripts for the search, the relaxations and the size correction", "known_error": "As it's run here, against 16 measured levels of s and p elements on a site (12 in Si or Ge), this method was 0.09 eV off on average, or 7% of the gap (34% at worst), where guessing mid-gap is 31% off. That passed our mark. It gave no value for 2 more. The tests of the method as it's run here weren't blind: the calculation, and our rules for which values count, were refined after results on those cases had been seen, though nothing was fitted to them. Any level at which the 4f shell of Gd gains or loses an electron is missing, and so is any charge that needs one. Localised holes have come out as much as 0.8 eV too deep, which for Zn in Ga₂O₃ was 108% of the measured depth. Formation energies were checked only for 8 interstitial 3d metals in Si, and were 0.43 eV (16%) from measured ones on average, and mostly too low.", "formation_energies": "They are VASP's, all raised by 0.39 eV, which is our DFT code's difference from it on single points at a charge of 0, each with its own elements. That is because VASP's PAW files here are lighter. The codes' difference can change with the guest's valence and bonds, so at another charge most of that shift may not apply."}, "values": {"host_band_gap_in_HSE06_eV": 5.32, "stable_charges": [1, 0], "transition_levels": [{"charges": "+1/0", "rests_on": "the carrier's orbital in the distorted cell without it, which avoids self-interaction", "above_valence_band_eV": 0.72, "below_conduction_band_eV": 4.6, "kind": "hole localised at the defect"}], "formation_energy_with_fermi_level_at_valence_band_top_eV": {"+1": 2.76, "0": 3.48}, "formation_energy_with_fermi_level_in_mid_gap_eV": 3.48, "growth_for_these_energies": {"favours_the_defect": "most", "chemical_potentials_from_elements_at_0_K_eV": {"Gd": -0.93, "Al": -0.43}, "in_equilibrium_with": ["solid La₂O₃ from the Materials Project", "solid Gd₂O₃ from the Materials Project"]}, "unpaired_electrons_outside_4f_shells": {"+1": 1, "0": 0}, "capture_of_a_carrier": {"charge_before": 1, "captures": "electron", "zero_phonon_line_eV": 4.6, "relaxation_energy_eV": 1.31, "mean_phonon_energy_meV": 58, "huang_rhys_factor": 22.5, "classical_barrier_to_nonradiative_capture_eV": 2.06, "emission_peak_if_radiative_eV": 3.29, "emission_width_at_300_K_eV": 0.72}}, "bader_charges": {"method": "Bader's partition of r²SCAN's density in our DFT code, on VASP's structures and spins, in units of e. They are usually much smaller than formal charges.", "by_the_cell's_charge": {"0": {"guest": 2.07, "atom_that_it_replaces": 2.6, "nearest_neighbours": [{"element": "O", "count": 6, "mean_charge": -1.49, "in_the_perfect_crystal": -1.58}]}}}, "second_code": {"method": "Our DFT code repeated the stable states in r²SCAN as single points on VASP's structures and spins, with its own PAW files and its own energies of the elements. It then searched each for a lower electronic state, with the spin free and the atoms held. The structures, the band edges, any change in a larger supercell and any hydrogen-like estimate are taken from the first calculation, so those aren't checked. For a localised carrier only the closed shell at its structure was repeated, since its energy is taken from that.", "levels_above_valence_band": {"(+1/0)": {"VASP_eV": 0.72, "dft_eV": 0.72, "difference_as_percent_of_the_gap": -0.1}}, "formation_energy_from_the_elements_in_mid_gap": {"VASP_eV": 2.59, "dft_eV": 2.98, "difference_as_percent": 15.2}, "search_by_charge": {"0": "It found no state more than 0.05 eV lower."}}}, "HSE06": {"method": {"name": "HSE06 supercell at one k-point, with the atoms relaxed from where r²SCAN left them after a search in PBEsol, and corrected for its size, with the 4f electrons of Gd held in the core, as many as Gd³⁺ has", "program": "Our DFT code, after the semilocal runs in VASP 6.6.1, with our own scripts for the search, the relaxations and the size correction", "known_error": "As it's run here, against 18 measured levels of s and p elements on a site (13 in Si or Ge), this method was 0.08 eV off on average, or 9% of the gap (36% at worst), and mostly too high, where guessing mid-gap is 32% off. That passed our mark. The tests of the method as it's run here weren't blind: the calculation, and our rules for which values count, were refined after results on those cases had been seen, though nothing was fitted to them. Any level at which the 4f shell of Gd gains or loses an electron is missing, and so is any charge that needs one. It usually binds a localised hole less deeply than the study in r²SCAN does."}, "values": {"host_band_gap_eV": 5.48, "stable_charges": [1, 0], "transition_levels": [{"charges": "+1/0", "above_valence_band_eV": 0.41, "below_conduction_band_eV": 5.07}], "capture_of_a_carrier": {"charge_before": 1, "captures": "electron", "zero_phonon_line_eV": 5.07, "relaxation_energy_eV": 1.4, "mean_phonon_energy_meV": 62, "huang_rhys_factor": 22.4, "classical_barrier_to_nonradiative_capture_eV": 2.4, "emission_peak_if_radiative_eV": 3.67, "emission_width_at_300_K_eV": 0.76}}}, "DD-RSH-CAM": {"method": {"name": "DD-RSH-CAM supercell at one k-point, with the atoms relaxed from where r²SCAN left them after a search in PBEsol, and corrected for its size, with the 4f electrons of Gd held in the core, as many as Gd³⁺ has", "program": "Our DFT code, after the semilocal runs in VASP 6.6.1, with our own scripts for the search, the relaxations and the size correction", "known_error": "As it's run here, against 16 measured levels of s and p elements on a site (13 in Si or Ge), this method was 0.10 eV off on average, or 10% of the gap (42% at worst), and mostly too high, where guessing mid-gap is 31% off. That passed our mark. It gave no value for 2 more. The tests of the method as it's run here weren't blind: the calculation, and our rules for which values count, were refined after results on those cases had been seen, though nothing was fitted to them. Any level at which the 4f shell of Gd gains or loses an electron is missing, and so is any charge that needs one. Localised holes have come out over 1 eV too deep, which for Li in MgO is over 150% of the measured depth."}, "values": {"host_band_gap_eV": 6.42, "stable_charges": [1, 0], "further_charges_may_be_stable": true, "transition_levels": [{"charges": "+1/0", "above_valence_band_eV": 1.2, "below_conduction_band_eV": 5.22}], "capture_of_a_carrier": {"charge_before": 1, "captures": "electron", "zero_phonon_line_eV": 5.22, "relaxation_energy_eV": 1.56, "mean_phonon_energy_meV": 64, "huang_rhys_factor": 24.4, "classical_barrier_to_nonradiative_capture_eV": 2.15, "emission_peak_if_radiative_eV": 3.66, "emission_width_at_300_K_eV": 0.81}}}}, "agreement": "The functionals r²SCAN, HSE06 and DD-RSH-CAM agree that this defect can turn positive (a donor level), and that it is stable at a charge of +1 and 0. A level counts here however deep it is, and needn't dope the crystal. Further charges may be stable in DD-RSH-CAM. The one level that can be compared is (+1/0): r²SCAN, HSE06 and DD-RSH-CAM put it 14%, 7% and 19% of the way up their gaps, and differ by 12% of the gap. These results aren't independent: the hybrids start from r²SCAN's structures and spins, or from each other's, and try no other charge, and r²SCAN takes HSE06's band edges.", "formation_energy_from_the_elements_in_mid_gap": {"about": "The guest comes from its element at 0 K, and any atom that it replaces returns to its own, so no compound limits their chemical potentials. The Fermi level is in the middle of HSE06's gap, and each method has its own lowest charge there. The elements have r²SCAN's structures and magnetic orders in each method, but for weak moments and moves worth under 0.05 eV, and any change that r²SCAN found in a larger supercell is added in each. Unless it's noted otherwise, the r²SCAN and rev-vdW-DF2 values are VASP's, shifted by our DFT code's difference from it on single points in r²SCAN. The HSE06 value comes from the same code and supercells as its levels, with no dispersion forces. The rev-vdW-DF2 value comes from single points in VASP on r²SCAN's structures and spins, at each charge within 0.5 eV of the lowest in r²SCAN. HSE06's and rev-vdW-DF2's formation energies haven't been checked against measurements. The shift of VASP's values is 0.39 eV upwards. The 4f electrons of Gd are held in the core, in the metal too, which may move all these values alike by some tenths of an eV.", "r²SCAN": {"program": "VASP, shifted towards our DFT code", "charge": 0, "energy_eV": 2.98}, "HSE06": {"program": "our DFT code", "charge": 0, "energy_eV": 2.81, "by_charge_with_fermi_level_at_valence_band_top_eV": {"+1": 2.4, "0": 2.81}}, "rev-vdW-DF2": {"program": "VASP, shifted towards our DFT code", "charge": 0, "energy_eV": 3.05}, "agreement": {"on_the_sign": "they agree", "spread_eV": 0.24, "spread_as_percent_of_the_mean_size": 8}}, "explaining_quantities": {"about": "These are for the first supercell, and the charges that came out stable, except those whose energy is only an estimate. Each functional relaxes from the last one's structure, and stops once it's predicted to gain under 8 meV more (16 in r²SCAN, after its first step), so distances may be a few hundredths of an Å off its own minimum, or still the last one's. One k-point can split bonds that should be equal, by as much as 6% for a soft centre in a narrow gap, and so a splitting of that size doesn't show a real distortion. A guest's move off its site may be false too. Orbitals are Kohn–Sham ones at the supercell's one k-point, which misses the band edges, and count from that functional's own valence-band top with no correction for the cell's charge, so they aren't transition levels. The nearest atoms needn't all be bonded.", "host_band_edges_on_r²SCAN's_structure_with_the_mean_potentials_aligned": {"r²SCAN": {"valence_band_top_eV": 0.0, "conduction_band_bottom_eV": 4.39}, "HSE06": {"valence_band_top_eV": -0.78, "conduction_band_bottom_eV": 4.54}}, "host_static_permittivity_in_r²SCAN_principal_values": [26.1, 26.1, 29.2], "r²SCAN": {"moments_and_shares": "within VASP's atomic spheres", "nearest_atoms_of_the_replaced_atom_Å": {"O": [1.9, 1.9, 1.9, 1.9, 1.9, 1.9]}, "by_charge": {"+1": {"nearest_atoms_Å": {"O": [2.12, 2.13, 2.14, 2.14, 2.14, 2.18]}, "guest_off_its_site_Å": 0.06, "largest_move_of_a_host_atom_Å": 0.56, "percent_of_the_trapped_carrier_on_the_guest": 6}, "0": {"nearest_atoms_Å": {"O": [2.13, 2.14, 2.14, 2.14, 2.14, 2.14]}, "guest_off_its_site_Å": 0.0, "largest_move_of_a_host_atom_Å": 0.48, "the_cell's_moment_μB": 0, "highest_filled_orbital": {"eV": -0.03, "percent_on_the_guest": 2}, "lowest_empty_orbital": {"eV": 4.9, "percent_on_the_guest": 1}}}}, "HSE06": {"moments_and_shares": "Hirshfeld's and Voronoi's, in our DFT code", "nearest_atoms_of_the_replaced_atom_Å": {"O": [1.9, 1.9, 1.91, 1.91, 1.91, 1.91]}, "by_charge": {"+1": {"nearest_atoms_Å": {"O": [2.13, 2.13, 2.14, 2.14, 2.15, 2.2]}, "guest_off_its_site_Å": 0.08, "largest_move_of_a_host_atom_Å": 0.61, "the_cell's_moment_μB": 1, "moment_on_the_guest_μB": 0.02, "highest_filled_orbital": {"eV": -0.05, "percent_on_the_guest": 1}, "lowest_empty_orbital": {"eV": 1.69, "percent_on_the_guest": 2}}, "0": {"nearest_atoms_Å": {"O": [2.14, 2.14, 2.14, 2.14, 2.14, 2.14]}, "guest_off_its_site_Å": 0.0, "largest_move_of_a_host_atom_Å": 0.49, "the_cell's_moment_μB": 0, "highest_filled_orbital": {"eV": -0.04, "percent_on_the_guest": 1}, "lowest_empty_orbital": {"eV": 6.05, "percent_on_the_guest": 0}}}}, "DD-RSH-CAM": {"moments_and_shares": "Hirshfeld's and Voronoi's, in our DFT code", "nearest_atoms_of_the_replaced_atom_Å": {"O": [1.9, 1.9, 1.9, 1.9, 1.91, 1.91]}, "by_charge": {"+2": {"is_settled": false, "nearest_atoms_Å": {"O": [2.06, 2.06, 2.14, 2.15, 2.16, 2.27]}, "guest_off_its_site_Å": 0.13, "largest_move_of_a_host_atom_Å": 1.58, "the_cell's_moment_μB": 0, "highest_filled_orbital": {"eV": -0.04, "percent_on_the_guest": 0}, "lowest_empty_orbital": {"eV": 6.11, "percent_on_the_guest": 15}}, "+1": {"nearest_atoms_Å": {"O": [2.14, 2.14, 2.15, 2.16, 2.16, 2.21]}, "guest_off_its_site_Å": 0.09, "largest_move_of_a_host_atom_Å": 0.63, "the_cell's_moment_μB": 1, "moment_on_the_guest_μB": 0.01, "highest_filled_orbital": {"eV": -0.06, "percent_on_the_guest": 1}, "lowest_empty_orbital": {"eV": 3.35, "percent_on_the_guest": 2}}, "0": {"nearest_atoms_Å": {"O": [2.14, 2.14, 2.14, 2.14, 2.15, 2.15]}, "guest_off_its_site_Å": 0.0, "largest_move_of_a_host_atom_Å": 0.48, "the_cell's_moment_μB": 0, "highest_filled_orbital": {"eV": -0.04, "percent_on_the_guest": 1}, "lowest_empty_orbital": {"eV": 7.1, "percent_on_the_guest": 0}}}}}, "structure": {"host": {"relaxed_in": "r²SCAN", "relaxed_by": "our DFT code", "cell": {"a": 5.369, "c": 13.111}, "sites": [["La", "6a", 0, 0, 0.25], ["Al", "6b", 0, 0, 0], ["O", "18e", 0.47, 0, 0.25]], "starting_structure": "a measured one from the Crystallography Open Database"}, "defect_in_r²SCAN": {"supercell_vectors_Å": [[-5.369, 3.1, 8.74], [-5.369, -3.1, -8.74], [0.0, -6.199, 8.74]], "the_16_nearest_atoms_from_the_guest_by_charge_Å": {"+1": [["O", 1.27, -0.76, 1.53], ["O", -1.31, 0.79, -1.49], ["O", 1.71, 0.69, -1.07], ["O", -0.08, 1.9, 0.97], ["O", -1.68, -0.49, 1.23], ["O", -0.26, -2.0, -0.82], ["La", -2.76, -1.5, -1.09], ["La", 2.7, 1.63, 1.17], ["La", 0.0, 0.09, -3.38], ["La", -0.07, 0.05, 3.38], ["La", 2.81, -1.55, -1.08], ["La", -0.03, 3.22, -1.09], ["La", 0.03, -3.16, 1.26], ["La", -2.74, 1.66, 1.17], ["Al", 0.02, -3.1, -2.23], ["Al", 2.71, -1.52, 2.26]], "0": [["O", 0.04, -1.93, -0.92], ["O", 1.71, 0.55, -1.15], ["O", -1.71, -0.55, 1.16], ["O", -0.05, 1.93, 0.91], ["O", -1.29, 0.75, -1.54], ["O", 1.29, -0.75, 1.54], ["La", -2.72, -1.57, -1.11], ["La", 2.72, 1.57, 1.11], ["La", -0.04, 0.0, 3.38], ["La", 0.03, 0.0, -3.38], ["La", 2.75, -1.63, -1.12], ["La", -2.75, 1.63, 1.12], ["La", 0.01, -3.19, 1.14], ["La", -0.01, 3.19, -1.14], ["Al", 2.72, -1.57, 2.24], ["Al", -2.72, 1.57, -2.24]]}}}, "notes": {"on all the methods": ["Charges from +2 to −2 were calculated, in a supercell of 80 atoms whose images lie 10.7 Å apart. There, at one mean-value k-point, away from Γ, VASP relaxed 22 defect structures with PBEsol, and then, with r²SCAN, the best at each charge that the defect held. A relaxation stops, often at its first step in the second functional, once it is predicted to gain under 4 meV more in the first or 8 meV in the second (16 after its first step), and that gain is counted. One that runs out of steps may have up to 50 meV left. The size correction (after Kumagai and Oba) uses a static permittivity of 26 to 29 by axis. Of the structures in PBEsol, 4 began from random distortions, at a charge of 0. Where PBEsol left other forms near the best there, the lowest few were relaxed in r²SCAN too. That stage found no clearly lower state that is counted.", "With r²SCAN, VASP also ran the states that are stable or nearly so in a larger supercell, of 200 atoms whose images lie 14.2 Å apart, but not every run there finished and came to rest. So they all keep the first cell's energies.", "An electron that might trap itself beside it wasn't sought.", "Only the nearest neighbours are listed, so longer bonds may be left out.", "Every value leaves out spin–orbit coupling, which in r²SCAN hardly changes the host's gap.", "The host was relaxed with its symmetry kept. On a coarser k-mesh that both codes took, VASP's gap with the supercell's PAW files differs from our DFT code's in HSE06 by +0.005 eV (+0.1%), and in DD-RSH-CAM by +0.012 eV (+0.2%).", "DD-RSH-CAM's share of exact exchange comes from the electronic permittivity in r²SCAN, and wasn't made self-consistent. Fitted to the screening in the random-phase approximation on r²SCAN's bands, its inverse range is 1.53 Å⁻¹.", "The search can still miss a lower structure. In 91 settled defects of a random sample, twelve further random starting structures at each charge that they held lowered the least energy at some Fermi level by over 0.1 eV in 11, in r²SCAN's first supercell. The median of those falls was 0.4 eV (17% of the gap), and the largest 1.9 eV. Counting unstable charges too, 27 of 424 states fell by over 0.1 eV. This record's values include no such further random structures.", "To scale any error here, 0.1 eV is 1.9% of this crystal's gap in HSE06. The tests and other runs of ours that the methods' notes cite mostly used earlier builds of the programs."], "on r²SCAN": ["Aligned by the mean electrostatic potential, HSE06's valence-band top lies 0.78 eV below r²SCAN's, and its conduction-band bottom 0.14 eV above r²SCAN's, whose gap is 4.39 eV with the supercell's settings. Unless it is said below, a deep level stays put while those edges move, so its depth changes by that edge's shift.", "At the level (+1/0) the hole is localised on a pair of O that were 2.57 Å apart. Its energy is taken from the orbital that it empties, in the distorted cell with that orbital filled, since r²SCAN would spread it out, and moves with the valence-band top from r²SCAN to HSE06.", "At a charge of 0, it has 6 O at 2.14 Å, where Al had 6 O at 1.90 Å. At a charge of +1 the defect has the localised hole. It is shared by two O, which close from 2.57 to 2.29 Å and hold 48% and 22% of its orbital.", "At a charge of +1 the defect can capture an electron from the conduction-band bottom, which frees 4.60 eV. The atoms then move, by 3.1 amu^½ Å in mass-weighted distance, and give 1.31 eV to phonons, so the emission peaks at 3.29 eV. Of that relaxation, 0.42 eV is the correction for the cell's size, mostly for the ions' polarisation beyond it. The motion and its forces are only those within the cell. By the forces that set off that motion, the phonons' mean energy is 58 meV, and so the Huang–Rhys factor is 23. That makes the band 0.65 eV wide at half its height in the cold, and 0.72 eV at 300 K. The two states' parabolas cross 2.1 eV up, which is the classical barrier to capture without light. Any error in HSE06's gap passes into these energies. Stiff modes rule the phonons' mean energy, so the Huang–Rhys factor is a lower bound. This isn't the light of a transition within Gd's own d or f shells, which wasn't calculated. In our tests of an earlier version of this method in GaN, emission peaks were 0.15 to 0.9 eV too low, or 4 to 26% of its gap.", "The 4f electrons of Gd are held in the core, so any band edge, level or trapping that they would bring is left out. Much of the conduction-band bottom lies on La, whose 4f levels r²SCAN misplaces, so the defect's levels are less sure than usual.", "By this method a hole also traps itself in the perfect crystal, by 0.36 eV, so no more than the rest of its depth binds it to the defect.", "With the Fermi level at the valence-band top, the formation energy is 3.80 eV at a charge of +2. By these runs that charge is never stable, and in a larger cell the defect may not keep it.", "O₂ is taken as no richer than at 1000 K and 1 bar, and all else is at 0 K.", "The supercell's shape and volume were held, and the strain around this Gd reaches its images, so the formation energies may be too high or too low.", "HSE06 often makes so wide a gap too narrow, by a few tenths of an eV or, in the widest, by over 2 eV, so levels may lie further from one edge or both than is given, and one just inside the true gap may be missed. The edges' error also passes into the formation energies of charged states, and of those with a shallow or localised carrier.", "The chemical potentials rest on energies at 0 K in r²SCAN, by our DFT code, of the elements, the host and any competing phases, each relaxed within its symmetry and searched for lower magnetic states in small cells. Those phases were picked from lists of known and predicted crystals by earlier calculations and learned potentials' estimates, so one may have been missed. Unmeasured cells that seem to be only the host with a little of the guest weren't counted.", "The formation energy depends only on the difference between the two chemical potentials, and other pairs may give the same.", "In our DFT code's runs too the 4f electrons of Gd were held in the core, which can put a potential that is counted from the metal some tenths of an eV off."], "on HSE06": ["Our DFT code then relaxed the perfect cell and three of the defect's structures in HSE06, on the same lattice. The perfect cell's atoms moved by up to 0.03 Å, which gained 0.03 eV, and the defect's structures were given the same moves beforehand. The valence-band top and the gap of 5.48 eV are HSE06's by our DFT code for the crystal's own cell, whose atoms were relaxed likewise, but on a k-mesh and with its symmetry kept. That widened the gap by 0.16 eV.", "At each structure's end our DFT code searched for a lower electronic state, with the net spin free. The atoms were held in that search, so it can miss a state that is lower only once they have moved. For the states that count it found none more than 0.03 eV lower.", "As the Fermi level rises through the gap, the defect's charge goes from +1 to 0. (+1/0) lies 0.41 eV above the valence-band top and 5.07 eV below the conduction-band bottom. No negative state was found to be stable in the gap.", "Counting from the valence-band top, the study from r²SCAN's energies, in HSE06's gap of 5.32 eV on r²SCAN's structure, has (+1/0) at 0.72 eV. That study's energy at a charge of +1 isn't plain r²SCAN's, whose self-interaction tends to spread a carrier. The trapped hole's energy is taken from its orbital, as calculated in the same structure without that carrier.", "At a charge of 0, it has 6 O at 2.14 Å, where Al had 6 O at 1.91 Å. At a charge of +1, with one unpaired electron and 80% of the atoms' spin on two O, it has 6 O at 2.13 to 2.20 Å, where Al had 6 O at 1.91 Å.", "At a charge of +2 it can rearrange, but the best such structure that was found misses being stable by 0.52 eV where it comes nearest: it has 6 O at 2.06 to 2.27 Å, where Al had 6 O at 1.91 Å, and one O atom has moved 1.6 Å off its site, and two O have formed a bond of 1.44 Å.", "The defect's own relaxation in HSE06 gained 0.09 eV at +2, 0.05 eV at +1 and 0.01 eV at 0. With self-interaction taken out, the study in r²SCAN traps a hole 0.72 eV from the valence-band top, at a charge of +1. Methods can differ by half an eV or more on such a carrier, even on one structure.", "At a charge of +1 the defect can capture an electron from the conduction-band bottom, which frees 5.07 eV. The atoms then move, by 3.3 amu^½ Å in mass-weighted distance, and give 1.40 eV to phonons, so the emission peaks at 3.67 eV. Of that relaxation, 0.32 eV is the correction for the cell's size, mostly for the ions' polarisation beyond it. The motion and its forces are only those within the cell. By the forces that set off that motion, the phonons' mean energy is 62 meV, and so the Huang–Rhys factor is 22. That makes the band 0.70 eV wide at half its height in the cold, and 0.76 eV at 300 K. The two states' parabolas cross 2.4 eV up, which is the classical barrier to capture without light. Any error in HSE06's gap passes into these energies. Stiff modes rule the phonons' mean energy, so the Huang–Rhys factor is a lower bound. This isn't the light of a transition within Gd's own d or f shells, which wasn't calculated. This hybrid's light, as it's calculated here, wasn't checked against measurement.", "The 4f electrons of Gd are held in the core, so any band edge, level or trapping that they would bring is left out. Much of the conduction-band bottom lies on La, whose 4f levels r²SCAN misplaces, so the defect's levels are less sure than usual.", "HSE06 often makes so wide a gap too narrow, by a few tenths of an eV or, in the widest, by over 2 eV, so levels may lie further from one edge or both than is given, and one just inside the true gap may be missed.", "The search can miss holes that are trapped on separate anions, and the hybrid was given a further start for them only where its notes say so, on one choice of atoms. So a state with several holes may lie lower than any here, by some tenths of an eV or more, which would move or add levels on the valence band's side."], "on DD-RSH-CAM": ["Our DFT code then relaxed the perfect cell and three of the defect's structures in DD-RSH-CAM, on the same lattice. The perfect cell's atoms moved by up to 0.02 Å, which gained 0.02 eV, and the defect's structures were given the same moves beforehand. The valence-band top and the gap of 6.42 eV are DD-RSH-CAM's by our DFT code for the crystal's own cell, whose atoms were relaxed likewise, but on a k-mesh and with its symmetry kept. That widened the gap by 0.10 eV. DD-RSH-CAM's share of exact exchange falls from 100% at short range to 23% at long range, which is the inverse of the crystal's electronic permittivity, and is half way between at 0.3 Å.", "At a charge of +2, some of the holes are in a bond between the host's own O atoms. In DD-RSH-CAM the lowest such bond that we found in the perfect crystal, calculated likewise, has its own level (+2/0) 0.89 eV above the valence-band top. The defect's state in DD-RSH-CAM lies 0.37 eV higher than it would with such holes in such bonds far away (by that bond's energy in the first supercell), so they are taken as the host's, and that method counts no charge from +2 up. Whether a charge more positive than +1 is stable isn't known.", "At each structure's end our DFT code searched for a lower electronic state, with the net spin free. The atoms were held in that search, so it can miss a state that is lower only once they have moved. For the states that count it found none more than 0.03 eV lower.", "As the Fermi level rises through the gap, the defect's charge seems to go from +2 to +1, then 0. (+2/+1) isn't settled, and came out 0.18 eV above the valence-band top and 6.24 eV below the conduction-band bottom. (+1/0) lies 1.20 eV above the valence-band top and 5.22 eV below the conduction-band bottom. No negative state was found to be stable in the gap.", "Counting from the valence-band top, the study from r²SCAN's energies, in HSE06's gap of 5.3 eV, has (+1/0) at 0.72 eV. That puts (+1/0) 4.60 eV below HSE06's conduction-band bottom. That study's energy at a charge of +1 isn't plain r²SCAN's, whose self-interaction tends to spread a carrier. The trapped hole's energy is taken from its orbital, as calculated in the same structure without that carrier.", "At a charge of 0, it has 6 O at 2.14 Å, where Al had 6 O at 1.90 Å. At a charge of +1, with one unpaired electron and 61% of the atoms' spin on one O, it has 6 O at 2.14 to 2.21 Å, where Al had 6 O at 1.90 Å. At a charge of +2, it has 6 O at 2.06 to 2.27 Å, where Al had 6 O at 1.90 Å, and one O atom has moved 1.6 Å off its site, and two O have formed a bond of 1.42 Å.", "The defect's own relaxation in DD-RSH-CAM gained 0.12 eV at +2, 0.08 eV at +1 and 0.03 eV at 0. With self-interaction taken out, the study in r²SCAN traps a hole 0.72 eV from the valence-band top, at a charge of +1. Methods can differ by half an eV or more on such a carrier, even on one structure.", "At a charge of +1 the defect can capture an electron from the conduction-band bottom, which frees 5.22 eV. The atoms then move, by 3.5 amu^½ Å in mass-weighted distance, and give 1.56 eV to phonons, so the emission peaks at 3.66 eV. Of that relaxation, 0.32 eV is the correction for the cell's size, mostly for the ions' polarisation beyond it. The motion and its forces are only those within the cell. By the forces that set off that motion, the phonons' mean energy is 64 meV, and so the Huang–Rhys factor is 24. That makes the band 0.74 eV wide at half its height in the cold, and 0.81 eV at 300 K. The two states' parabolas cross 2.2 eV up, which is the classical barrier to capture without light. Any error in DD-RSH-CAM's gap passes into these energies. Stiff modes rule the phonons' mean energy, so the Huang–Rhys factor is a lower bound. This isn't the light of a transition within Gd's own d or f shells, which wasn't calculated. This hybrid's light, as it's calculated here, wasn't checked against measurement.", "The 4f electrons of Gd are held in the core, so any band edge, level or trapping that they would bring is left out. Much of the conduction-band bottom lies on La, whose 4f levels r²SCAN misplaces, so the defect's levels are less sure than usual. That near the valence-band top, and at so high a charge, (+2/+1) may not lie in the gap at all, given the error of the correction for the cell's size.", "In our tests on oxides of Zn, Cd or main-group metals, DD-RSH-CAM's gap was usually wider than the measured one, in nine of them by 0.7 eV on average. So this gap may be too wide, and levels may lie nearer one edge or both than is given.", "The search can miss holes that are trapped on separate anions, and the hybrid was given a further start for them only where its notes say so, on one choice of atoms. So a state with several holes may lie lower than any here, by some tenths of an eV or more, which would move or add levels on the valence band's side.", "This Gd has no valence electron left to give once the defect's charge is 0, so at +2 the further holes are on the host's atoms."]}, "run_times": ["HSE06 single point, with a search for lower states, in our DFT code, 2 runs (80 atoms): 114 to 240 s each on 8 vCPUs (AMD EPYC).", "HSE06 relaxation, with a search for lower states, in our DFT code, 4 runs (80 atoms): 300 to 3,359 s each on 8 vCPUs (AMD EPYC, Intel Xeon).", "HSE06 band edges of the host in our DFT code (10 atoms): 9 s on 16 vCPUs (AMD EPYC).", "HSE06 relaxation of the host's own cell in our DFT code (10 atoms): 35 s on 8 vCPUs (Intel Xeon).", "HSE06 band edges of the host in our DFT code (10 atoms): 36 s on 8 vCPUs (Intel Xeon).", "DD-RSH-CAM single point, with a search for lower states, in our DFT code, 2 runs (80 atoms): 265 to 349 s each on 8 vCPUs (AMD EPYC, Intel Xeon).", "DD-RSH-CAM relaxation, with a search for lower states, in our DFT code, 4 runs (80 atoms): 354 to 4,865 s each on 8 vCPUs (AMD EPYC, Intel Xeon).", "DD-RSH-CAM band edges of the host in our DFT code (10 atoms): 19 s on 16 vCPUs (AMD EPYC).", "DD-RSH-CAM relaxation of the host's own cell in our DFT code (10 atoms): 54 s on 8 vCPUs (Intel Xeon).", "DD-RSH-CAM band edges of the host in our DFT code (10 atoms): 38 s on 8 vCPUs (AMD EPYC).", "HSE06 single point of a reference in our DFT code, 2 runs (1 to 2 atoms): 11 to 27 s each on 8 vCPUs (AMD EPYC).", "r²SCAN single point, with a search for lower states, in our DFT code, 3 runs (80 atoms): 42 to 77 s each on 8 vCPUs (AMD EPYC, Intel Xeon).", "r²SCAN single point of a reference in our DFT code, 2 runs (1 to 2 atoms): 3 to 6 s each on 8 vCPUs (AMD EPYC)."]}